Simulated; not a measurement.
{"formula": "HfSe2S", "space_group": "P2_1/m", "property": "refractive index and optical absorption", "method": {"name": "r²SCAN+rVV10 by independent particles, moved to HSE06's gap, without excitons, local fields, phonons or spin–orbit coupling", "program": "dft", "known_error": "In our tests on 54 crystals with direct gaps over 1.2 eV, it missed the refractive index measured below the gap by 3% on average, while Abbe numbers were about a quarter too high, and absorption near the edge was often only half the measured."}, "notes": ["Local fields would lower the index and the absorption most for light polarised perpendicular to its layers. In our tests on four layered semiconductors, that index less the one within the layers was 0.2 to 0.6 too high, so a large birefringence may be half the real one, and a small one many times too small or of the wrong sign.", "The onsets share the error of HSE06's gap. In our tests on 150 semiconductors to which it gave 1 to 4 eV, HSE06 missed the measured gap by 0.3 eV on average, and was up to about 1 eV too narrow in ionic ones.", "Coordinates of k are in the reciprocal axes of the conventional cell."], "caution": "Some of these results are doubtful; see the notes after them.", "structure": {"cell": {"a": 5.252, "b": 3.671, "c": 9.333, "beta": 97.67}, "sites": [["Hf", "2e", 0.2165, 0.25, 0.3534], ["Se", "2e", 0.0535, 0.25, 0.8219], ["Se", "2e", 0.6078, 0.25, 0.8287], ["S", "2e", 0.7377, 0.25, 0.4511]], "relaxed_in": "r²SCAN+rVV10", "starting_structure": "a calculated one from the Open Quantum Materials Database"}, "values": {"refractive_index_at_long_wavelengths": 3.08, "electronic_permittivity": 9.5, "refractive_index_at_589_nm": 3.5, "refractive_index_at_589_nm_by_polarisation": {"perpendicular to the ab plane": 2.92, "along b": 3.14, "along a": 4.3}, "birefringence_at_long_wavelengths": 0.916, "birefringence_at_589_nm": 1.383, "abbe_number": null, "onset_of_direct_absorption_at_1_per_μm_eV": 1.58, "onset_above_band_gap_eV": 0.51, "onset_of_direct_absorption_at_10_per_μm_eV": 2.58, "direct_absorption_at_589_nm_per_μm": 5.9, "efficiency_of_an_ideal_solar_cell_0.5_μm_thick_by_direct_absorption_percent": 19.1}, "ground_state": {"method": "r²SCAN+rVV10", "program": "dft", "energy_above_hull_meV_per_atom": 0, "magnetic_order": "none"}, "notes_on_the_results": {"notes": ["Every transition is moved up by 0.50 eV, which makes the least direct gap 1.28 eV, as in HSE06. The band gap in HSE06 is 1.07 eV, and without phonons nothing is absorbed between the two.", "The transition across r²SCAN+rVV10's least direct gap, at the zone-boundary point k = (0.5, 0, 0), is forbidden or nearly so: its Kane energy 2|p|²/m is under 0.01 eV. The first transition at that point whose mean Kane energy is 1 eV or more lies 1.93 eV higher.", "Direct absorption that is under 1 per μm, but can still matter in a thick piece, begins at the least direct gap of 1.28 eV.", "Some polarisation reaches 1 per μm at 1.51 eV, and at 1.95 eV all of them do, a spread of 0.44 eV. The first polarisation lies along b and the last nearly perpendicular to the ab plane, 90° apart.", "Up to 8 eV, the mean ε₂, smoothed, has 5 peaks, of which the lowest in energy and the most prominent are 10 at 3.3 eV, 10 at 4.1 eV, 11 at 4.9 eV and 8.4 at 7.5 eV.", "Light of 589 nm lies above the direct gap, so the index there is the real part of a complex one, which we haven't tested and which can change fast with the wavelength. The mean index rises by 0.2789 from 656 to 486 nm, for an Abbe number of 9.0, which doesn't count, since the crystal absorbs at or near those wavelengths.", "Sunlight (AM1.5G) offers 44.8 mA/cm² above the band gap of 1.07 eV, of which a film 500 nm thick on a mirror, with no reflection at its front, absorbs 27.1 by direct transitions. With only the radiative loss of a perfect absorber with that gap, a film's efficiency would be 19.1%.", "Spin–orbit coupling, which is left out, narrows the least direct gap by 0.06 eV, and may move the onsets by as much.", "The remaining notes are on the crystal's structure and ground state.", "At its size, the gap in r²SCAN+rVV10 is typically 20 to 40% too narrow, by our tests, and can be under half the real one."]}, "run_times": {"this_property": ["HSE06 single point with band energies (8 atoms, 80 k-points, bands at 4 k-points): 30 s on 16 vCPUs (AMD EPYC).", "r²SCAN+rVV10 single point with independent-particle optics, 2 runs (8 atoms, 180 k-points): 33 s (1 k-point for the optics, 23 empty bands) and 14 min (44 empty bands) on 4 vCPUs (AMD EPYC).", "Together these used 65 vCPU-minutes."]}}